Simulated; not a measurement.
{"formula": "Ti3TaIr12", "space_group": "P4/mmm", "property": "Mössbauer parameters", "of": {"nucleus": "193Ir"}, "method": {"name": "r²SCAN", "program": "dft", "known_error": "These runs use's own PAW data, which differ from the ground state's."}, "notes": ["Spin–orbit coupling is left out, which can move the gradients at and beside Ta and Ir. In our tests it moved some heavy elements' by next to nothing, and Bi's in Bi₂Se₃ by over half."], "caution": "Some of these results are doubtful; see the notes after them.", "structure": {"cell": {"a": 3.865, "c": 15.442}, "sites": [["Ti", "1a", 0, 0, 0], ["Ti", "2g", 0, 0, 0.2472], ["Ta", "1b", 0, 0, 0.5], ["Ir", "1c", 0.5, 0.5, 0], ["Ir", "1d", 0.5, 0.5, 0.5], ["Ir", "2h", 0.5, 0.5, 0.2492], ["Ir", "4i", 0, 0.5, 0.1244], ["Ir", "4i", 0, 0.5, 0.3738]], "relaxed_in": "r²SCAN", "starting_structure": "a guess, made by putting other elements into another crystal's structure, and relaxing or resizing it with learned potentials"}, "values": {"sites": {"Ir1": {"isomer_shift_mm_per_s": 0.72, "quadrupole_splitting_mm_per_s": -0.48, "Vzz_1e21_V_per_m2": -3.12, "asymmetry": 0, "Vzz_axis": "along c"}, "Ir2": {"isomer_shift_mm_per_s": 0.66, "quadrupole_splitting_mm_per_s": -0.29, "Vzz_1e21_V_per_m2": -1.89, "asymmetry": 0, "Vzz_axis": "along c"}, "Ir3": {"isomer_shift_mm_per_s": 0.67, "quadrupole_splitting_mm_per_s": -0.54, "Vzz_1e21_V_per_m2": -3.51, "asymmetry": 0, "Vzz_axis": "along c"}, "Ir4": {"isomer_shift_mm_per_s": 0.74, "quadrupole_splitting_mm_per_s": -0.61, "Vzz_1e21_V_per_m2": -3.95, "asymmetry": 0.11, "Vzz_axis": "at right angles to c"}, "Ir5": {"isomer_shift_mm_per_s": 0.63, "quadrupole_splitting_mm_per_s": -0.42, "Vzz_1e21_V_per_m2": -2.69, "asymmetry": 0.1, "Vzz_axis": "at right angles to c"}}, "mean_isomer_shift_mm_per_s": 0.68}, "ground_state": {"method": "r²SCAN", "program": "dft", "energy_above_hull_meV_per_atom": 0, "magnetic_order": "none"}, "notes_on_the_results": {"notes": ["The parameters are for atoms at rest. Velocities are for the γ ray of 73 keV. The splitting has the sign of eQVzz, for the ground level's tabulated quadrupole moment Q of +751 mb (Stone, IAEA, INDC(NDS)-0833, 2021). A site's number counts its element's sites in the structure's order.", "At Ir1, a coarser mesh of k-points changes the quadrupole splitting by 0.07 mm/s.", "At Ir2, a coarser mesh of k-points changes the quadrupole splitting by 0.06 mm/s.", "At Ir3, a coarser mesh of k-points changes the quadrupole splitting by 0.06 mm/s.", "At Ir4, a coarser mesh of k-points changes the quadrupole splitting by 0.08 mm/s.", "At Ir5, a coarser mesh of k-points changes the quadrupole splitting by 0.09 mm/s.", "By Löwdin's projections in the DFT code, Ir1's d orbitals hold 7.91 electrons, and dxy + dx²−y² − (dxz + dyz)/2 − dz² is +0.09, with z along the axis of Vzz; Ir3's d orbitals hold 7.91 electrons, and dxy + dx²−y² − (dxz + dyz)/2 − dz² is +0.08, with z along the axis of Vzz; Ir4's d orbitals hold 7.91 electrons, and dxy + dx²−y² − (dxz + dyz)/2 − dz² is +0.08, with z along the axis of Vzz. These counts move charge from anions to cations, so they compare only between sites with like neighbours, and to about 0.03 electron. A positive imbalance makes Vzz more positive, but uneven p orbitals, which aren't counted, often outweigh it.", "The isomer shift is against Ir metal, from the density at the nucleus by a straight line that is fitted to the measured shifts of 7 sites. So few sites make the known error itself unsure, and five of them are complex ions, which we calculated in salts of our own choice."]}, "run_times": {"this_property": ["r²SCAN single point with electric field gradients (16 atoms, 864 k-points): 2.1 min on 4 vCPUs (Intel Xeon).", "r²SCAN single point with electric field gradients on a coarser k-mesh as a check (16 atoms, 392 k-points): 2.1 min on 4 vCPUs (Intel Xeon).", "r²SCAN single point (16 atoms, 864 k-points): 26 s on 16 vCPUs (AMD EPYC).", "Together these used 24 vCPU-minutes."]}}